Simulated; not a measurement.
{"formula": "Ba2HoTaO6", "space_group": "Fm-3m", "property": "dielectric response", "method": {"name": "r²SCAN perturbation theory, at 0 K", "program": "our DFT code", "known_error": "In our tests against measurements, in r²SCAN, electronic permittivities under 5, in transition metals' compounds, were typically 10% off (4 crystals); in oxides with 4f in the core, three electronic ones were within 7%."}, "notes": ["The indices and the reflectance, at normal incidence, hold well below the gap and above the vibrations, and the polarisability is by Clausius and Mossotti's relation.", "Tensors have x along a and y in the plane of a and b, and a Born tensor is that of the atom at its site's listed position, with a row for each direction of the field.", "The listed frequencies are harmonic, at Γ and transverse, with each degenerate set given once, and a negative one is imaginary. Stability away from Γ wasn't calculated.", "The values leave out spin–orbit coupling.", "The remaining notes are on the crystal's structure and ground state.", "Ho is calculated as trivalent, with its 4f electrons held in the core, so their moment and levels are left out. Its PAW file is pslibrary's, regenerated with an added f projector that was set by agreement with VASP.", "The gap in r²SCAN is usually too narrow, but the 4f levels that are left out, above all Pr's and Tb's, can really lie inside a wide gap, and make the real one narrower still.", "With spin–orbit coupling a gap in r²SCAN is usually too narrow, so it needn't be nearer the real one than the gap without.", "The ground state's values with spin–orbit coupling are our DFT code's without it, plus the changes that VASP finds in r²SCAN, since our DFT code can't add it with our PAW files that hold 4f electrons in the core."], "caution": "Some of these results are doubtful; see the notes after them.", "values": {"static_permittivity": null, "electronic_permittivity": 4.27, "ionic_permittivity": null, "refractive_index": 2.07, "principal_refractive_indices": [2.067, 2.067, 2.067], "birefringence": 0.0, "reflectance_below_the_gap": 0.121, "electronic_polarisability_Å3_per_formula_unit": 18.7, "static_permittivity_tensor": null, "electronic_permittivity_tensor": [[4.27, 0, 0], [0, 4.27, 0], [0, 0, 4.27]], "born_charges_e": [{"site": "Ba", "mean": 2.73}, {"site": "Ho", "mean": 4.68}, {"site": "Ta", "mean": 6.62}, {"site": "O", "mean": -2.79, "tensor": [[-4.49, 0, 0], [0, -1.95, 0], [0, 0, -1.95]]}], "infrared_active_frequencies_cm-1": [93, 175, 243, 537], "permittivity_that_each_adds": null, "other_optical_frequencies_cm-1": [-63, 96, 191, 382, 587, 830], "highest_polar_longitudinal_frequency_cm-1": 696}, "structure": {"cell": {"a": 8.438}, "sites": [["Ba", "8c", 0.25, 0.25, 0.25], ["Ho", "4a", 0, 0, 0], ["Ta", "4b", 0.5, 0.5, 0.5], ["O", "24e", 0.2637, 0, 0]], "relaxed_in": "r²SCAN", "starting_structure": "a calculated one from the Materials Project"}, "ground_state": {"method": "r²SCAN", "program": "our DFT code", "energy_above_hull_meV_per_atom": 0, "magnetic_order_without_4f_moments": "none"}, "notes_on_the_results": {"notes": ["The static permittivity is too unsure to count as a result. A vibration at Γ is imaginary, at 63i cm⁻¹, so in r²SCAN the crystal would distort, unless zero-point motion or heat holds it. The ions' response holds only at a minimum. Moving the atoms along the vibration at 63i cm⁻¹ would lower the space group to I4/m, R-3 or C2/m, or further, depending on how its components are combined. As calculated, the static permittivity would be 42.6.", "The lowest optical vibration's kinetic energy is 100% O, and the highest one's 100% O.", "The structure's symmetry forbids piezoelectricity.", "The remaining notes are on the crystal's structure and ground state.", "The ground state's band edges weren't searched for again with spin–orbit coupling, so its gap with that may be too wide."]}, "run_times": {"this_property": ["Our DFT code, r²SCAN DFPT Γ-point phonons, permittivity and Born charges with their ground state (10 atoms, 4×4×4 k-mesh, 4×4×4 k-mesh for the field's response in a reduced basis, 8×8×8 k-mesh for the sum of the electric susceptibility): 6.1 min on 4 vCPUs (Intel Xeon)."]}}